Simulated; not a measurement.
{"formula": "WCrIr2", "space_group": "Pmm2", "property": "magnetic moments under pressure", "method": {"name": "r²SCAN, from cells of slightly less and more volume with the shape and atoms relaxed, at 0 K", "program": "dft", "known_error": "In our tests of r²SCAN on three strongly magnetic metals, the net moment's fall with pressure was within 12% of the measured one in two of them, but three times too small in YFe₂, and in 29 crystals whose d ln m/d ln V was 1 or more, another meta-GGA found no magnetic order in half, and typically differed by a factor of two in the rest."}, "notes": ["The values leave out spin–orbit coupling.", "The remaining notes are on the crystal's structure and ground state.", "r²SCAN can give a metal moments that are too large, or that the real one lacks, and can choose the wrong order."], "values": {"log_moment_slope_with_log_volume": 1.65, "hydrostatic_bulk_modulus_GPa": 294}, "structure": {"cell": {"a": 2.747, "b": 4.401, "c": 4.73}, "sites": [["W", "1a", 0, 0, 0], ["Cr", "1b", 0, 0.5, 0.3526], ["Ir", "1c", 0.5, 0, 0.4841], ["Ir", "1d", 0.5, 0.5, 0.8435]], "relaxed_in": "r²SCAN", "starting_structure": "a calculated one from the Open Quantum Materials Database"}, "ground_state": {"method": "r²SCAN", "program": "dft", "energy_above_hull_meV_per_atom": 0, "magnetic_order": "antiferromagnetic"}, "notes_on_the_results": {"notes": ["With 2% less and more volume (steps of 0.02 in ln V), and the shape and atoms relaxed, in the same magnetic order, the pressure changes by +6.17 and −5.60 GPa, which is a bulk modulus of 294 GPa. Each 1% of volume changes a by 0.32%, b by 0.34% and c by 0.34%.", "The integral of the spin density's size, which is 0.78 μB per atom, changes by −3.36% when squeezed and by +3.24% when stretched, so d ln m/d ln V is 1.65."]}, "run_times": {"this_property": ["r²SCAN relaxation in a fixed cell, 6 runs (8 atoms, 768 k-points, spin-polarised): from 19 s (3 steps) to 63 s (4 steps) on 16 vCPUs, summing to 4.0 min."]}}